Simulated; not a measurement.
{"material": "amorphous La₀.₉Tm₀.₁O₁.₅ on 4H-SiC", "family": "amorphous insulators on GaN and silicon carbide", "design": {"channel": "4H-SiC", "host": "La", "guest": "Tm", "share": 0.1, "nitrogen": 0}, "what": "one cell of amorphous La₀.₉Tm₀.₁O₁.₅", "formula": "La34Tm4O57", "method": "Quenched from the melt with the learned potential PET-MAD, which also gave the vibrations, and relaxed with its cell in r²SCAN (our DFT code). The gap with vibrations is from one snapshot, so its difference from the gap at rest is noisy. A gap is at Γ. It passes over one filled level for every 20 anions, and up to as many empty ones that are spread over fewer than ten atoms. The optical permittivity is from r²SCAN in VASP.", "check_against_measurements": {"summary": "Barriers for holes were compared with 18 photoemission values from three groups, mostly of simple oxides on GaN. A change of insulator within one group's values was 0.63 eV off, against 1.03 eV for predicting no change, but among the metal oxides alone it was hardly better than predicting no change. Barriers for electrons failed the same check (1.6 eV off, no better than no change), and oxynitrides, the interface's own dipole and the other properties are unchecked.", "properties": {"barrier for holes": {"bar": "missed, with an error in a change of 0.63 eV, where 0.5 was allowed and predicting no change gives 1.03", "least_change_taken_as_resolved": "0.65 eV"}}, "failed": {"barrier for electrons": "an error in a change of 1.63 eV, against a bar of 0.50 and 1.60 for predicting no change"}}, "known_limit": "Against 12 measured cases on GaN and SiC, ten of this method's conduction edges were within about 0.8 eV, as often high as low. MgO's was about 3 eV too low, and that of an oxide of Al and Ti 1.5 eV too high. So a change in the barrier for electrons between insulators was no better than predicting none. Where our DFT code holds a lanthanide's 4f shell in the core, it uses pslibrary's PAW files with an added f projector. That projector was set by agreement with VASP, so a repeat in VASP isn't wholly independent.", "caveats": ["The learned potential treated Tm as Lu. DFT has Tm with its 4f shell in the core, so the edges leave out any 4f levels.", "By our own rule, a cell is partly crystallised if its cations' strongest Bragg peak is over half a perfect crystal's. Glassy ones have 0.15 to 0.4 of it, and some lie between.", "The hybrid's gaps of these glasses can miss those of real films by about 2 eV either way. Silica's is 9.9 eV against a measured 8.9 (Afanas'ev and Stesmans, 2000), and MgO's barriers on GaN are 2.3 eV for holes and 0.1 for electrons, against a measured 1.2 and 2.8 (Supardan and colleagues, 2019)."], "quench_ps": 14.1, "partly_crystallised": false, "density_g_cm3": 6.02, "optical_permittivity_zz": 4.003, "gap_ev": {"r2scan": 3.416, "hse06": 4.397, "dielectric_dependent_pbe0": 5.131, "dielectric_dependent_pbe0_with_vibrations": 4.939}, "cations": {"La": {"anions_around": 6.059, "median_bond_angstrom": 2.442}, "Tm": {"anions_around": 5.25, "median_bond_angstrom": 2.206}}, "largest_force_left_ev_angstrom": 0.045, "structure_from_learned_potential": {"lattice_angstrom": [[11.962, 0.0, 0.0], [0.0, 11.962, 0.0], [0.0, 0.0, 11.962]], "sites_fractional": [["O", 0.8364, 0.3015, 0.6886], ["La", 0.4918, 0.7222, 0.017], ["Tm", 0.1634, 0.2698, 0.9567], ["O", 0.0932, 0.2647, 0.3657], ["La", 0.9557, 0.4192, 0.7976], ["La", 0.9846, 0.0555, 0.9897], ["O", 0.9045, 0.3781, 0.1975], ["O", 0.149, 0.3851, 0.0955], ["O", 0.9919, 0.2481, 0.9237], ["O", 0.9423, 0.759, 0.5778], ["La", 0.8146, 0.292, 0.0413], ["O", 0.6615, 0.9888, 0.389], ["La", 0.5644, 0.1527, 0.0279], ["O", 0.3709, 0.0009, 0.6912], ["La", 0.0537, 0.8503, 0.411], ["La", 0.7742, 0.8997, 0.5268], ["La", 0.7654, 0.6161, 0.9475], ["O", 0.1294, 0.2145, 0.6062], ["La", 0.201, 0.5537, 0.9989], ["O", 0.9415, 0.714, 0.3113], ["La", 0.9371, 0.8156, 0.7763], ["La", 0.153, 0.647, 0.626], ["O", 0.6127, 0.2361, 0.8431], ["O", 0.6677, 0.0562, 0.1546], ["O", 0.4149, 0.5486, 0.3448], ["O", 0.1689, 0.9641, 0.9272], ["O", 0.4238, 0.0682, 0.1267], ["O", 0.4107, 0.0437, 0.4063], ["Tm", 0.2361, 0.7988, 0.8747], ["O", 0.6433, 0.3165, 0.1319], ["La", 0.959, 0.292, 0.521], ["O", 0.1333, 0.6241, 0.1729], ["O", 0.4232, 0.7825, 0.8444], ["O", 0.4851, 0.769, 0.6073], ["O", 0.3151, 0.7985, 0.0603], ["O", 0.7861, 0.2126, 0.4218], ["O", 0.725, 0.7322, 0.4491], ["O", 0.8805, 0.6177, 0.1176], ["La", 0.4507, 0.4203, 0.5038], ["La", 0.5436, 0.9059, 0.75], ["La", 0.4374, 0.6127, 0.7341], ["La", 0.291, 0.6941, 0.261], ["O", 0.9668, 0.0167, 0.7851], ["O", 0.3797, 0.2448, 0.5537], ["O", 0.5869, 0.9804, 0.9223], ["La", 0.4465, 0.1853, 0.7386], ["O", 0.8622, 0.6015, 0.756], ["La", 0.5168, 0.472, 0.1896], ["La", 0.5233, 0.9533, 0.2524], ["O", 0.0529, 0.4584, 0.627], ["O", 0.1796, 0.9913, 0.515], ["O", 0.1485, 0.4181, 0.8575], ["O", 0.3059, 0.5279, 0.592], ["O", 0.6273, 0.8256, 0.1327], ["O", 0.5888, 0.5854, 0.8544], ["La", 0.775, 0.1137, 0.764], ["La", 0.2289, 0.3669, 0.6879], ["O", 0.087, 0.7167, 0.941], ["O", 0.887, 0.4592, 0.4331], ["O", 0.6556, 0.5486, 0.3181], ["La", 0.545, 0.6667, 0.4479], ["O", 0.7916, 0.099, 0.9548], ["O", 0.6136, 0.5237, 0.5843], ["O", 0.3802, 0.5762, 0.0955], ["Tm", 0.0572, 0.2667, 0.1953], ["La", 0.2386, 0.1577, 0.4475], ["La", 0.9941, 0.5328, 0.2678], ["O", 0.8844, 0.931, 0.1321], ["Tm", 0.7313, 0.9328, 0.0263], ["O", 0.149, 0.8299, 0.7183], ["O", 0.5523, 0.3185, 0.3739], ["O", 0.6071, 0.0884, 0.6469], ["La", 0.1601, 0.0377, 0.7234], ["O", 0.6299, 0.5994, 0.0964], ["La", 0.826, 0.0603, 0.279], ["O", 0.2577, 0.6269, 0.8045], ["La", 0.2539, 0.9813, 0.1057], ["O", 0.1449, 0.146, 0.0908], ["O", 0.923, 0.1627, 0.1499], ["O", 0.2134, 0.7378, 0.4604], ["O", 0.4377, 0.8004, 0.3459], ["La", 0.5737, 0.1462, 0.4656], ["La", 0.7454, 0.6983, 0.2362], ["La", 0.8298, 0.5987, 0.5596], ["La", 0.346, 0.8881, 0.5163], ["O", 0.7931, 0.4276, 0.9074], ["La", 0.7389, 0.3691, 0.3238], ["O", 0.8331, 0.8044, 0.944], ["O", 0.7561, 0.9079, 0.7175], ["O", 0.9151, 0.9813, 0.4316], ["O", 0.4562, 0.3888, 0.7189], ["La", 0.0064, 0.7743, 0.1077], ["O", 0.15, 0.8694, 0.2358], ["La", 0.6499, 0.4131, 0.7606], ["O", 0.2659, 0.2061, 0.8207]]}, "structure_after_r2scan": {"lattice_angstrom": [[11.713, -0.026, 0.076], [-0.026, 12.291, -0.12], [0.076, -0.12, 12.092]], "sites_fractional": [["O", 0.836, 0.3024, 0.6848], ["La", 0.5009, 0.7368, 0.024], ["Tm", 0.1629, 0.272, 0.9496], ["O", 0.0938, 0.2534, 0.3589], ["La", 0.9566, 0.4191, 0.7908], ["La", 0.9852, 0.0575, 0.9892], ["O", 0.9078, 0.3814, 0.1872], ["O", 0.1553, 0.3852, 0.0911], ["O", 0.9884, 0.2523, 0.919], ["O", 0.9285, 0.76, 0.5763], ["La", 0.8135, 0.2913, 0.0347], ["O", 0.6624, 0.9895, 0.3874], ["La", 0.5623, 0.1495, 0.038], ["O", 0.3657, 0.9972, 0.7], ["La", 0.0501, 0.8465, 0.4157], ["La", 0.7593, 0.8939, 0.5236], ["La", 0.7726, 0.6152, 0.9461], ["O", 0.1283, 0.2151, 0.5992], ["La", 0.204, 0.5494, 0.9992], ["O", 0.9427, 0.7145, 0.3109], ["La", 0.9253, 0.824, 0.7664], ["La", 0.1529, 0.6389, 0.6175], ["O", 0.6096, 0.2322, 0.8454], ["O", 0.6677, 0.0558, 0.1575], ["O", 0.4121, 0.5489, 0.3368], ["O", 0.1478, 0.926, 0.9663], ["O", 0.4179, 0.0817, 0.1399], ["O", 0.4092, 0.0403, 0.4102], ["Tm", 0.2215, 0.7942, 0.8585], ["O", 0.6371, 0.3209, 0.129], ["La", 0.9598, 0.297, 0.5117], ["O", 0.1398, 0.6283, 0.1696], ["O", 0.4114, 0.7801, 0.8563], ["O", 0.487, 0.7696, 0.6186], ["O", 0.3791, 0.8347, 0.1403], ["O", 0.7936, 0.2147, 0.4124], ["O", 0.7172, 0.7254, 0.4495], ["O", 0.8838, 0.6221, 0.1141], ["La", 0.4579, 0.417, 0.5011], ["La", 0.5359, 0.9074, 0.7611], ["La", 0.4414, 0.6152, 0.7364], ["La", 0.2967, 0.7044, 0.264], ["O", 0.9681, 0.0203, 0.7837], ["O", 0.3822, 0.2449, 0.5516], ["O", 0.5759, 0.9646, 0.9382], ["La", 0.4472, 0.1843, 0.7356], ["O", 0.8633, 0.5939, 0.7509], ["La", 0.5146, 0.4815, 0.1804], ["La", 0.5169, 0.9477, 0.2512], ["O", 0.0589, 0.4554, 0.6208], ["O", 0.1791, 0.9931, 0.516], ["O", 0.154, 0.4159, 0.8523], ["O", 0.3152, 0.5276, 0.5851], ["O", 0.6428, 0.8275, 0.1429], ["O", 0.5922, 0.5806, 0.853], ["La", 0.7762, 0.117, 0.7637], ["La", 0.2344, 0.3663, 0.6826], ["O", 0.0974, 0.6999, 0.947], ["O", 0.889, 0.4607, 0.427], ["O", 0.6534, 0.5421, 0.3146], ["La", 0.5354, 0.6589, 0.4529], ["O", 0.7854, 0.0961, 0.9524], ["O", 0.6142, 0.5211, 0.5894], ["O", 0.3794, 0.5958, 0.087], ["Tm", 0.0581, 0.2692, 0.1904], ["La", 0.2414, 0.1541, 0.4427], ["La", 0.9937, 0.5387, 0.2561], ["O", 0.895, 0.938, 0.125], ["Tm", 0.7342, 0.9325, 0.0287], ["O", 0.1354, 0.8319, 0.7142], ["O", 0.5577, 0.3119, 0.3788], ["O", 0.6055, 0.0888, 0.6449], ["La", 0.1534, 0.0464, 0.707], ["O", 0.6303, 0.6068, 0.0954], ["La", 0.8288, 0.0588, 0.2794], ["O", 0.2496, 0.6303, 0.7839], ["La", 0.2507, 0.985, 0.1195], ["O", 0.1462, 0.1497, 0.0805], ["O", 0.9191, 0.1676, 0.1482], ["O", 0.215, 0.7401, 0.4636], ["O", 0.4486, 0.8006, 0.3679], ["La", 0.5773, 0.1439, 0.4627], ["La", 0.7444, 0.6961, 0.2405], ["La", 0.8239, 0.5956, 0.5572], ["La", 0.3489, 0.8879, 0.5215], ["O", 0.7946, 0.4286, 0.9078], ["La", 0.7403, 0.3664, 0.316], ["O", 0.8298, 0.8031, 0.9385], ["O", 0.7497, 0.9143, 0.7171], ["O", 0.9065, 0.9711, 0.4312], ["O", 0.4529, 0.3852, 0.7213], ["La", 0.014, 0.7788, 0.1039], ["O", 0.1494, 0.8684, 0.2415], ["La", 0.6482, 0.4112, 0.7656], ["O", 0.2583, 0.2, 0.8112]]}, "run_times": ["r²SCAN and HSE06 on the channel's crystal in our DFT code (8 atoms): 8 s on 16 vCPUs (Intel Xeon).", "melt, quench and vibrations of the glass with PET-MAD, 6 runs (95 atoms): 990 to 1,668 s each on 4 vCPUs (AMD EPYC, Intel Xeon).", "r²SCAN relaxation of the glass in our DFT code, 6 runs (95 atoms): 172 to 1,456 s each on 16 vCPUs (AMD EPYC, Intel Xeon).", "levels of the glass in our DFT code, once with HSE06 and twice with dielectric-dependent PBE0, 6 runs (95 atoms): 275 to 495 s each on 16 vCPUs (AMD EPYC, Intel Xeon).", "melt and quench of the insulator on the channel with PET-MAD, 10 runs (265 atoms): 951 to 2,254 s each on 16 vCPUs (AMD EPYC, Intel Xeon).", "r²SCAN relaxation of the stack in our DFT code, 10 runs (361 atoms): 263 to 1,034 s each on 16 vCPUs (AMD EPYC, Intel Xeon)."]}